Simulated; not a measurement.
{"formula": "Pt4Cu3Ge", "space_group": "I4/mmm", "property": "relaxed structure and formation energy", "method": {"name": "r²SCAN", "program": "our DFT code", "known_error": "On alloys and other crystals with few anions or none in our tests, it missed measured formation enthalpies by 0.05 eV per atom and volumes by 1.5% on average."}, "notes": ["A learned potential took the relaxation's first steps, and DFT finished it. No distortion of lower symmetry was looked for, except any that an order of spins or orbitals brings, so the crystal may be unstable against one.", "The values with spin–orbit coupling rest on a further run, with no atom moved. All the others leave it out. In our tests on six compounds, our DFT code and VASP differed by 0.01 eV per atom on average in the coupling's effect on the formation energy.", "The hull is built from a list of measured and predicted phases of these elements, in the same method. Most of those were relaxed by a learned potential and then loosely by DFT, which in a few left the potential's cell as it was.", "In our tests the cohesive energies of 22 transition metals missed by 0.4 eV per atom on average, and a compound carries its elements' errors in proportion.", "The states at the Fermi level are averaged over about 0.1 eV.", "A label such as Cu1 counts that element's sites, in the structure's order.", "The formation energy is relative to fcc Pt, fcc Cu and diamond Ge.", "Our list of phases has no other structure of this formula, so none was compared."], "values": {"formation_energy_eV_per_atom": -0.27, "energy_above_hull_meV_per_atom": 6, "cohesive_energy_eV_per_atom": 5.06, "band_gap_eV": 0.0, "states_at_fermi_level_per_eV_per_atom": 0.34, "unenhanced_sommerfeld_coefficient_mJ_per_K2_per_mol_of_atoms": 0.81, "density_g_per_cm3": 15.78, "volume_Å3_per_atom": 13.73, "magnetic_order": "none", "formation_energy_with_spin_orbit_eV_per_atom": -0.246, "band_gap_with_spin_orbit_eV": 0.0, "states_at_fermi_level_with_spin_orbit_per_eV_per_atom": 0.36, "dimensions_of_bonding": 3, "is_polar": false, "nearest_neighbours_Å": {"Pt–Cu": 2.62, "Pt–Ge": 2.62}, "neighbours": {"Pt": "6 Cu (2 at 2.62, 2 at 2.64 and 2 at 2.66 Å), 2 Ge at 2.62 Å and 4 Pt at 2.83 Å [cuboctahedron]", "Cu1": "8 Pt at 2.62 Å and 4 Ge at 2.83 Å [cuboctahedron]", "Cu2": "8 Pt (4 at 2.64 and 4 at 2.66 Å) and 4 Cu at 2.83 Å [cuboctahedron]", "Ge": "8 Pt at 2.62 Å and 4 Cu at 2.83 Å [cuboctahedron]"}, "shortest_distances_of_other_pairs_Å": {"Ge–Ge": 4.0}, "lowest_mixture_of_other_formulas": [{"formula": "Pt6Cu5Ge", "space_group": "Cmmm", "share_of_atoms": 0.75, "formation_energy_eV_per_atom": -0.251, "structure_is_from": "Alexandria"}, {"formula": "Pt2CuGe", "space_group": "Cmcm", "share_of_atoms": 0.25, "formation_energy_eV_per_atom": -0.348, "structure_is_by_analogy": true}], "energy_above_that_mixture_meV_per_atom": 6}, "structure": {"cell": {"a": 3.998, "c": 13.744}, "sites": [["Pt", "8g", 0, 0.5, 0.1233], ["Cu", "2a", 0, 0, 0], ["Cu", "4e", 0, 0, 0.2489], ["Ge", "2b", 0, 0, 0.5]], "relaxed_in": "r²SCAN", "before_relaxation": {"source": "a calculated one from the Alexandria database", "space_group": "I4/mmm", "cell": {"a": 4.031, "c": 13.974}, "sites": [["Pt", "8g", 0, 0.5, 0.1231], ["Cu", "2a", 0, 0, 0], ["Cu", "4e", 0, 0, 0.2488], ["Ge", "2b", 0, 0, 0.5]]}}, "notes_on_the_results": {"notes": ["The relaxed crystal is itself among the listed phases, one from Alexandria.", "No lower state came from starting with parallel spins."]}, "run_times": {"relaxation_and_ground_state": ["The learned potential PET-MAD, first guess at the structure, which DFT may not use (8 atoms): 12 s on 4 vCPUs (AMD EPYC).", "Our DFT code, r²SCAN single point, 5 runs (8 atoms): from 14 s (400 k-points, light settings) to 39 s (400 k-points, spin-polarised, light settings) on 4 vCPUs (AMD EPYC), summing to 1.8 min.", "Our DFT code, r²SCAN relaxation (8 atoms, 400 k-points, 8 steps): 2.4 min on 4 vCPUs (AMD EPYC).", "Our DFT code, r²SCAN single point with band energies (8 atoms, 400 k-points, bands at 184 k-points): 27 s on 4 vCPUs (AMD EPYC).", "Our DFT code, r²SCAN single point with density of states (8 atoms, 243 k-points, 1,944-point k-mesh for the density of states): 35 s on 4 vCPUs (AMD EPYC).", "Our DFT code, r²SCAN+SOC single point with density of states (8 atoms, 243 k-points, 1,944-point k-mesh for the density of states): 84 s on 16 vCPUs (AMD EPYC).", "Together these used 44 vCPU-minutes."]}}